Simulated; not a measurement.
{"formula": "TlLaI", "space_group": "R-3m", "property": "Bader charges", "method": {"name": "r²SCAN+rVV10, with Bader's analysis of the density", "program": "our DFT code", "known_error": "In our tests on over 100 crystals, our DFT code's and VASP's mean charges of an element differed by 0.01 e in the median, and by about 0.3 e at most, in perchlorates, where our DFT code's match a calculation with all the electrons."}, "notes": ["A Bader charge is not an oxidation state: in a salt it's usually smaller, and in an alloy it also counts how the atoms share the space.", "Our own script averages the atoms' charges, and gives any maximum of the density on a bond between two like atoms of a non-metal or metalloid to those atoms.", "The values leave out spin–orbit coupling.", "The remaining notes are on the crystal's structure and ground state.", "With spin–orbit coupling a gap in r²SCAN+rVV10 is usually too narrow, so it needn't be nearer the real one than the gap without."], "caution": "The crystal's structure or ground state is in some doubt; see the notes after the results.", "structure": {"cell": {"a": 4.712, "c": 34.627}, "sites": [["Tl", "6c", 0, 0, 0.1506], ["La", "6c", 0, 0, 0.4362], ["I", "6c", 0, 0, 0.2858]], "relaxed_in": "r²SCAN+rVV10", "starting_structure": "a calculated one from the Alexandria database"}, "values": {"mean_charges_e": {"Tl": -0.9, "La": 1.61, "I": -0.71}, "mean_basin_volumes_Å3": {"Tl": 32.8, "La": 25.0, "I": 52.1}}, "ground_state": {"method": "r²SCAN+rVV10", "program": "our DFT code", "energy_above_hull_meV_per_atom": 0, "magnetic_order": "none"}, "notes_on_the_results": {"notes": ["The remaining notes are on the crystal's structure and ground state.", "In r²SCAN+rVV10, a gap as narrow as this crystal's is often half the real one, or less."]}, "run_times": {"this_property": ["Our DFT code, r²SCAN+rVV10 single point with Bader charges (6 atoms, 242 k-points): 25 s on 4 vCPUs (Intel Xeon)."]}}